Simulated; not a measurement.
{"property": "hyperfine couplings of a paramagnetic defect, as ESR and ENDOR would see them", "host": "wurtzite GaN", "formula": "GaN", "defect": "Li on a site of Ga next to an interstitial Li", "symbol": "Li_Ga–Li_i", "charge": 1, "spin_S": "1", "method": "Every coupling is calculated by DFT, and not measured, in the plane-wave PAW program VASP 6.6.1 (a patched build), with the tensors as in Szász, Hornos, Marsman and Gali (Phys. Rev. B 88, 075202). Each is under its method's name: the screened hybrid HSE06; DD-PBE0, an unscreened hybrid with a share of 1/ε∞ = 0.184 of exact exchange (with ε∞ from r²SCAN in our DFT code); the meta-GGA r²SCAN; or the GGA PBEsol. With less exact exchange a trapped carrier tends to spread further. The cell has 156 sites, on r²SCAN's lattice from our DFT code, with the Γ point alone, a cutoff of 435 eV and the PAW files Ga_d_GW, Li_sv_GW and N. The starting structure and the spin came from an earlier search over sites, shapes and spins, in r²SCAN and HSE06 in our DFT code. HSE06 relaxed it at that spin, aiming at forces under 0.05 eV/Å. Each method was then made self-consistent at that one structure and spin, from HSE06's orbitals. To show the one k-point's error, which is probably smaller in the hybrids, PBEsol was also run on a 2×2×2 Monkhorst–Pack mesh. The contact term includes VASP's perturbative term for the core's polarisation at N, which VASP finds with a GGA's potential in every method. It leaves out the frozen core's polarisation at Ga. No zero-field splitting is given, since this method can't give one for spins on heavier atoms or on separate anions. The calculation is scalar-relativistic, with no spin–orbit coupling, and so has no g shift and no orbital term. It has no vibrations either. Nuclear spins, moments and abundances are from EasySpin's table, after Stone (IAEA INDC(NDS)-0658 and 0650).", "lab_check": "For nuclei other than transition-metal guests' own, the method passed its check against 73 measured couplings of 45 centres: HSE06's median error in a coupling's size was 7%, with 65 within 30%. DD-PBE0's was 7%, r²SCAN's 10% and PBEsol's 19%. HSE06's median error in 16 measured quadrupole couplings' sizes was 8%, and 58 of 71 centres had the point group of their source's model. Signs weren't checked, and many of the measured values were read from abstracts or from others' tables. Another 8 measured centres have no finished calculation.", "known_error": "In tests in HSE06 on a few centres, the largest coupling of the atom with the most spin changed by up to 7% in a cell twice as large (5 centres, in SiC, AlN, Si₃N₄ and HfO₂), by up to 3% with a higher cutoff and finer grids (9 centres), and by under 1% when relaxed further (10). In the first two of those tests, weaker couplings changed by up to 11% and 6%. All of those were at the Γ point. For five more centres in smaller cells of InGaZnO₄, In₂O₃ and ZnO, three of them at a mean-value point, the higher cutoff and finer grids changed none by over 4%. In narrower gaps the spin reaches further, and the errors are larger: for Se⁺ in Si, in PBEsol, 512 sites on a mesh changed the nearest Si's coupling by about 20%, and a weaker one by over a factor of two. Each PAW file was tested on a few small radicals or free ions, against all-electron X2C in PySCF in the same functional, with the coupling's operator by our own code. Each isotope below has VASP's error in a for the worst test with s-like spin, and for the worst with pure p or d spin, whose a comes from polarisation alone, where there was such a test. Those errors are percentages of the all-electron HSE06 value, and a positive one lies on the side away from zero. With p or d spin, much of r²SCAN's and PBEsol's difference from HSE06 in a is this error in the core's treatment, so b and the atoms' spins compare the functionals more fairly. The field gradients weren't tested in that way. Quadrupole couplings of B, Zn, Ga, Ge and In may be somewhat off. Searching 61 defects again, with three times the random moves, found a lower state at 7 of their 183 stable charges (4%).", "definitions": "Couplings are for H = S·A·I, with the state's whole spin S, and include the sign of the isotope's magnetic moment. The isotropic part a is the contact term. The axial part b is half of the dipolar principal value of largest size, so an axial tensor has a + 2b along its axis and a − b across it. At g = 2, 28.0 MHz splits a line by 1 mT. Vzz is the electric field gradient's principal value of largest size, and η is |Vxx − Vyy|/|Vzz|. In the methods other than HSE06, b and Vzz are from the principal values whose axes lie nearest to HSE06's. An atom's spin is the net spin, in electrons, of all the space that is nearer to it than to any other atom, so a vacancy's is shared among its neighbours. The parts by angular momentum are those within its PAW sphere, which misses much of a diffuse orbital and can take in some of a neighbour's. Places are in Å from the defect's middle. They and the axes are in the Cartesian frame of the primitive cell below. A small v is a vacancy.", "notes": ["In PBEsol on the mesh a level is partly filled, or a filled one lies above an empty one, so there the state isn't a gapped ground state at this spin.", "The quadrupole coupling of Li may be somewhat too large. "], "structure_in_HSE06": {"in_words": "One Li lies between the sites, with 4 N at 1.96 to 2.15 Å, 1 Li at 2.09 Å and 3 Ga at 2.48 to 2.51 Å. One Li lies between the sites, with 3 N at 1.96 to 2.04 Å, 1 Li at 2.09 Å and 4 Ga at 2.43 to 2.63 Å. A 4-fold site of Ga is empty, 1.02 Å from the Li and 1.32 Å from the Li. Those two atoms are 2.09 Å apart.", "atoms_as_element_x_y_z_spin": ["Li -0.40 -0.23 -0.89 0.04", "Li 0.70 0.41 0.76 0.03", "N -0.27 1.68 -0.50 0.03", "N 1.32 -1.07 -0.50 0.03", "N -0.29 -0.17 2.36 0.76", "N -2.12 -1.22 -0.62 0.77", "N -0.30 -0.18 -3.04 0.01", "Ga 1.30 2.66 0.07 0.00", "Ga 2.95 -0.20 0.07 0.00", "Ga -1.95 -1.13 -2.61 0.00", "Ga -0.29 1.72 -2.45 0.00", "Ga 1.35 -1.11 -2.45 0.00", "N 1.29 2.56 2.05 0.00", "N 2.87 -0.17 2.05 0.00", "Ga -0.33 1.76 2.77 -0.01", "Ga 1.36 -1.16 2.77 -0.01"]}, "spin_on_all_atoms_by_element": {"HSE06": {"Ga": -0.04, "Li": 0.07, "N": 1.97}, "DD-PBE0": {"Ga": -0.03, "Li": 0.07, "N": 1.96}, "r²SCAN": {"Ga": -0.05, "Li": 0.06, "N": 2.0}, "PBEsol": {"Ga": 0.0, "Li": 0.04, "N": 1.96}, "PBEsol on the mesh": {"Ga": 0.01, "Li": 0.05, "N": 1.94}}, "isotopes": {"⁷Li": {"I": "3/2", "γ/2π_MHz/T": 16.548, "Q_barn": -0.04, "natural_abundance_percent": 92.41, "tests_on_radicals": {"with s-like spin": {"all_electron_a_in_HSE06_MHz": 385, "VASP's_error_percent": {"HSE06": -5, "r²SCAN": -7, "PBEsol": -4}}}}, "⁶⁹Ga": {"I": "3/2", "γ/2π_MHz/T": 10.248, "Q_barn": 0.171, "natural_abundance_percent": 60.108, "tests_on_radicals": {"with s-like spin": {"all_electron_a_in_HSE06_MHz": 1783, "VASP's_error_percent": {"HSE06": -1, "r²SCAN": -3, "PBEsol": 0}}, "with pure p spin": {"all_electron_a_in_HSE06_MHz": -310, "VASP's_error_percent": {"HSE06": 22, "r²SCAN": 31, "PBEsol": 5}}, "VASP's_error_in_b_in_HSE06_percent": -2}}, "¹⁴N": {"I": "1", "γ/2π_MHz/T": 3.078, "Q_barn": 0.02044, "natural_abundance_percent": 99.632, "tests_on_radicals": {"with s-like spin": {"all_electron_a_in_HSE06_MHz": 127, "VASP's_error_percent": {"HSE06": 2, "r²SCAN": 13, "PBEsol": 5}}, "with pure p spin": {"all_electron_a_in_HSE06_MHz": 26.2, "VASP's_error_percent": {"HSE06": 6, "r²SCAN": 67, "PBEsol": 22}}, "VASP's_error_in_b_in_HSE06_percent": 3}}}, "about_the_shells": "No symmetry was imposed on the runs. The approximate point group has those of the crystal's operations that keep the nearby atoms within 0.07 Å (0.2 Å in a flexible network, if its bonds match), and the main spins and their couplings within 15%, in HSE06 or on a mesh if one was run. Spins and tensors are averaged over it, since the supercell and its k-point often have less symmetry than the defect. Where they split like nuclei by more than that, the group found is too low. A shell is the nuclei of one element that lie about as far from the defect's middle and whose principal values match within about 5% of the largest, by symmetry or by chance. Its values are their mean, and its place, neighbours and axis are those of one of them. Only the defect's own atoms, those with the most spin and the most strongly coupled are given, and none that lies nearly as close to the defect's image in the next cell. The values are for one frozen structure, whose spin can be gathered on fewer atoms than ESR finds. A real centre that hops or tunnels between like distortions shows their average, and one on another of the host's sites may differ.", "approximate_point_group": "Cs", "shells": [{"nucleus": "⁷Li", "count": 1, "role": "the defect's own", "place_Å": "-0.40 -0.23 -0.89", "from_the_nearest_atom_with_the_most_spin_Å": 2.0, "neighbours": "4 N at 1.96 to 2.15 Å, 1 Li at 2.09 Å and 3 Ga at 2.48 to 2.51 Å", "spin_on_each_atom": {"HSE06": 0.041, "DD-PBE0": 0.038, "r²SCAN": 0.031, "PBEsol": 0.023, "PBEsol on the mesh": 0.025}, "spin_in_its_sphere_in_HSE06": {"s": 0.001, "p": 0.005}, "isotropic_a_MHz": {"HSE06": 7.01, "DD-PBE0": 5.86, "PBEsol": 3.7, "PBEsol on the mesh": 3.57}, "axial_b_MHz": {"HSE06": 2.1, "DD-PBE0": 1.98, "r²SCAN": 1.75, "PBEsol": 1.19, "PBEsol on the mesh": 1.29}, "principal_values_in_HSE06_MHz": [11.2, 5.43, 4.4], "axis_of_b_in_HSE06": "0.83 0.48 -0.27", "quadrupole_coupling_eQVzz/h_MHz": {"HSE06": 0.24, "DD-PBE0": 0.23, "r²SCAN": 0.21, "PBEsol": 0.16, "PBEsol on the mesh": 0.17}, "η_in_HSE06": 0.85}, {"nucleus": "⁷Li", "count": 1, "role": "the defect's own", "place_Å": "0.70 0.41 0.76", "from_the_nearest_atom_with_the_most_spin_Å": 1.96, "neighbours": "3 N at 1.96 to 2.04 Å, 1 Li at 2.09 Å and 4 Ga at 2.43 to 2.63 Å", "spin_on_each_atom": {"HSE06": 0.031, "DD-PBE0": 0.029, "r²SCAN": 0.024, "PBEsol": 0.019, "PBEsol on the mesh": 0.021}, "spin_in_its_sphere_in_HSE06": {"s": 0.001, "p": 0.004}, "isotropic_a_MHz": {"HSE06": 5.11, "DD-PBE0": 4.12, "PBEsol": 1.53, "PBEsol on the mesh": 1.99}, "axial_b_MHz": {"HSE06": 2.03, "DD-PBE0": 1.92, "r²SCAN": 1.72, "PBEsol": 1.24, "PBEsol on the mesh": 1.32}, "principal_values_in_HSE06_MHz": [9.18, 3.51, 2.64], "axis_of_b_in_HSE06": "-0.62 -0.36 0.70", "quadrupole_coupling_eQVzz/h_MHz": {"HSE06": -0.27, "DD-PBE0": -0.26, "r²SCAN": -0.26, "PBEsol": -0.24, "PBEsol on the mesh": -0.24}, "η_in_HSE06": 0.19}, {"nucleus": "⁶⁹Ga", "count": 2, "place_Å": "-1.89 -3.00 0.14", "from_the_nearest_atom_with_the_most_spin_Å": 1.94, "neighbours": "4 N at 1.92 to 1.94 Å", "spin_on_each_atom": {"HSE06": -0.007, "DD-PBE0": -0.006, "r²SCAN": -0.007, "PBEsol": -0.002, "PBEsol on the mesh": -0.002}, "spin_in_its_sphere_in_HSE06": {"s": -0.006, "p": -0.012, "d": 0.009}, "isotropic_a_MHz": {"HSE06": -52.4, "DD-PBE0": -50.4, "r²SCAN": -51.4, "PBEsol": -35.3, "PBEsol on the mesh": -36.7}, "axial_b_MHz": {"HSE06": 0.7, "DD-PBE0": 0.9, "r²SCAN": 1.06, "PBEsol": 1.07, "PBEsol on the mesh": 1.12}, "principal_values_in_HSE06_MHz": [-53.3, -52.9, -51.0], "axis_of_b_in_HSE06": "0.63 0.76 0.16", "quadrupole_coupling_eQVzz/h_MHz": {"HSE06": 14.3, "DD-PBE0": 13.6, "r²SCAN": 12.0, "PBEsol": 9.58, "PBEsol on the mesh": 9.99}, "η_in_HSE06": 0.42}, {"nucleus": "⁶⁹Ga", "count": 2, "place_Å": "-0.33 1.76 2.77", "from_the_nearest_atom_with_the_most_spin_Å": 1.98, "neighbours": "4 N at 1.91 to 1.98 Å and 1 Li at 2.63 Å", "spin_on_each_atom": {"HSE06": -0.005, "DD-PBE0": -0.005, "r²SCAN": -0.006, "PBEsol": 0.0, "PBEsol on the mesh": 0.0}, "spin_in_its_sphere_in_HSE06": {"s": -0.005, "p": -0.009, "d": 0.009}, "isotropic_a_MHz": {"HSE06": -47.6, "DD-PBE0": -45.8, "r²SCAN": -46.6, "PBEsol": -32.0, "PBEsol on the mesh": -33.0}, "axial_b_MHz": {"HSE06": 0.94, "DD-PBE0": 1.09, "r²SCAN": 1.04, "PBEsol": 1.02, "PBEsol on the mesh": 1.07}, "principal_values_in_HSE06_MHz": [-48.7, -48.3, -45.7], "axis_of_b_in_HSE06": "-0.06 0.75 0.66", "quadrupole_coupling_eQVzz/h_MHz": {"HSE06": 22.5, "DD-PBE0": 21.4, "r²SCAN": 19.0, "PBEsol": 14.6, "PBEsol on the mesh": 15.7}, "η_in_HSE06": 0.33}, {"nucleus": "¹⁴N", "count": 2, "role": "the one with the most spin in HSE06", "place_Å": "-0.29 -0.17 2.36", "neighbours": "3 Ga at 1.94 to 1.98 Å and 1 Li at 1.96 Å", "spin_on_each_atom": {"HSE06": 0.764, "DD-PBE0": 0.722, "r²SCAN": 0.649, "PBEsol": 0.454, "PBEsol on the mesh": 0.492}, "spin_in_its_sphere_in_HSE06": {"s": 0.019, "p": 0.51}, "isotropic_a_MHz": {"HSE06": 12.6, "DD-PBE0": 11.2, "r²SCAN": 21.3, "PBEsol": 6.3, "PBEsol on the mesh": 6.88}, "core's_part_of_a_in_HSE06_MHz": -18.2, "axial_b_MHz": {"HSE06": 18.0, "DD-PBE0": 17.1, "r²SCAN": 15.5, "PBEsol": 10.2, "PBEsol on the mesh": 11.1}, "principal_values_in_HSE06_MHz": [48.5, -5.43, -5.26], "axis_of_b_in_HSE06": "0.09 0.05 1.00", "quadrupole_coupling_eQVzz/h_MHz": {"HSE06": 4.34, "DD-PBE0": 3.97, "r²SCAN": 3.19, "PBEsol": 1.24, "PBEsol on the mesh": 1.62}, "η_in_HSE06": 0.05}, {"nucleus": "⁶⁹Ga", "count": 1, "place_Å": "-1.95 -1.13 -2.61", "from_the_nearest_atom_with_the_most_spin_Å": 2.0, "neighbours": "4 N at 1.91 to 2.00 Å and 1 Li at 2.48 Å", "spin_on_each_atom": {"HSE06": -0.002, "DD-PBE0": -0.002, "r²SCAN": -0.003, "PBEsol": 0.002, "PBEsol on the mesh": 0.002}, "spin_in_its_sphere_in_HSE06": {"s": -0.005, "p": -0.007, "d": 0.01}, "isotropic_a_MHz": {"HSE06": -46.1, "DD-PBE0": -45.1, "r²SCAN": -46.2, "PBEsol": -30.2, "PBEsol on the mesh": -31.8}, "axial_b_MHz": {"HSE06": 1.56, "DD-PBE0": 1.45, "r²SCAN": 1.04, "PBEsol": 1.27, "PBEsol on the mesh": 1.18}, "principal_values_in_HSE06_MHz": [-48.1, -47.3, -43.0], "axis_of_b_in_HSE06": "-0.40 -0.23 0.89", "quadrupole_coupling_eQVzz/h_MHz": {"HSE06": 28.1, "DD-PBE0": 26.7, "r²SCAN": 23.4, "PBEsol": 18.0, "PBEsol on the mesh": 19.0}, "η_in_HSE06": 0.4}, {"nucleus": "⁶⁹Ga", "count": 1, "place_Å": "-1.94 -1.12 2.75", "from_the_nearest_atom_with_the_most_spin_Å": 1.94, "neighbours": "4 N at 1.93 to 1.94 Å", "spin_on_each_atom": {"HSE06": -0.007, "DD-PBE0": -0.006, "r²SCAN": -0.008, "PBEsol": -0.002, "PBEsol on the mesh": -0.002}, "spin_in_its_sphere_in_HSE06": {"s": -0.005, "p": -0.012, "d": 0.008}, "isotropic_a_MHz": {"HSE06": -46.2, "DD-PBE0": -44.1, "r²SCAN": -45.4, "PBEsol": -33.2, "PBEsol on the mesh": -33.6}, "axial_b_MHz": {"HSE06": 0.75, "DD-PBE0": 0.81, "r²SCAN": 0.89, "PBEsol": 0.83, "PBEsol on the mesh": 0.87}, "principal_values_in_HSE06_MHz": [-47.5, -46.4, -44.7], "axis_of_b_in_HSE06": "-0.07 -0.04 1.00", "quadrupole_coupling_eQVzz/h_MHz": {"HSE06": 14.1, "DD-PBE0": 13.4, "r²SCAN": 12.1, "PBEsol": 9.93, "PBEsol on the mesh": 10.1}, "η_in_HSE06": 0.04}, {"nucleus": "¹⁴N", "count": 2, "place_Å": "-0.30 1.67 4.70", "from_the_nearest_atom_with_the_most_spin_Å": 2.98, "neighbours": "4 Ga at 1.93 to 1.95 Å", "spin_on_each_atom": {"HSE06": 0.057, "DD-PBE0": 0.061, "r²SCAN": 0.062, "PBEsol": 0.058, "PBEsol on the mesh": 0.06}, "spin_in_its_sphere_in_HSE06": {"s": 0.002, "p": 0.043}, "isotropic_a_MHz": {"HSE06": 1.95, "DD-PBE0": 1.67, "r²SCAN": 2.34, "PBEsol": 1.15, "PBEsol on the mesh": 1.18}, "core's_part_of_a_in_HSE06_MHz": -1.58, "axial_b_MHz": {"HSE06": 1.61, "DD-PBE0": 1.7, "r²SCAN": 1.68, "PBEsol": 1.34, "PBEsol on the mesh": 1.43}, "principal_values_in_HSE06_MHz": [5.18, 0.35, 0.31], "axis_of_b_in_HSE06": "-0.02 0.47 0.88", "quadrupole_coupling_eQVzz/h_MHz": {"HSE06": 0.39, "DD-PBE0": 0.41, "r²SCAN": 0.4, "PBEsol": 0.33, "PBEsol on the mesh": 0.29}, "η_in_HSE06": 0.26}], "agreement_between_methods": {"about": "Each is against HSE06. The overlap is 1 − Σ|s − s′|/Σ(|s| + |s′|) over all atoms, and is 1 where their spins are the same. The counts and the mean are over the shells above that have a principal value of 5 MHz or more in HSE06, and the mean is of the changes' sizes, in the principal value whose axis lies nearest to that of HSE06's largest.", "DD-PBE0": {"overlap_of_the_atoms'_spins": 0.96, "shells_with_the_same_sign_of_a": "8 of 8", "same_strongest_shell": true, "mean_change_in_the_largest_principal_value_percent": 6}, "r²SCAN": {"overlap_of_the_atoms'_spins": 0.88, "shells_with_the_same_sign_of_a": "6 of 6", "same_strongest_shell": true, "mean_change_in_the_largest_principal_value_percent": 4}, "PBEsol": {"overlap_of_the_atoms'_spins": 0.69, "shells_with_the_same_sign_of_a": "8 of 8", "same_strongest_shell": true, "mean_change_in_the_largest_principal_value_percent": 37}}, "host_crystal": {"space_group": "P6_3mc", "primitive_cell_Å": ["3.1839 0.0000 0.0000", "-1.5920 2.7574 0.0000", "0.0000 0.0000 5.1846"], "supercell_matrix": [[3, -1, 1], [-2, -3, 2], [1, -2, -2]], "nearest_image_Å": 12.6}, "run_times": ["a rough start in PBEsol or PBEsol+U, an HSE06 relaxation, and the couplings in HSE06 and then in the three other methods, and in PBEsol on a mesh, in VASP (157 atoms): 8,370 s on 32 vCPUs (AMD EPYC)."]}